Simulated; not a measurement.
{"formula": "Cs3AgCu2Cl8", "space_group": "C2/m", "property": "band gap", "method": {"name": "HSE06, without phonons or spin–orbit coupling", "program": "dft", "known_error": "In our tests on 44 magnetic insulators of 3d metals, HSE06 missed the measured gap, mostly an edge of absorption, by 0.7 eV on average, and was usually too wide."}, "notes": ["Whether the gap is direct is judged in the zone of the magnetic cell, which is twice as large as the crystal's primitive cell and folds its bands.", "The remaining notes are on the crystal's structure and ground state.", "r²SCAN binds monovalent Cu in halides too weakly against divalent Cu and the metal, by 0.3 to 0.5 eV for each Cu atom in our tests against measurement. So it makes the real CuCl, CuBr and CuI unstable, and halides with less Cu too stable.", "r²SCAN+rVV10 can choose the wrong magnetic order, or give one to a crystal that really has none."], "caution": "The crystal's structure or ground state is in some doubt; see the notes after the results.", "structure": {"cell": {"a": 22.242, "b": 7.082, "c": 12.267, "beta": 122.42}, "sites": [["Cs", "2a", 0, 0, 0], ["Cs", "2d", 0, 0.5, 0.5], ["Cs", "4i", 0.1829, 0, 0.5177], ["Cs", "4i", 0.3164, 0, 0.9804], ["Ag", "4i", 0.2544, 0, 0.2552], ["Cu", "4i", 0.1061, 0, 0.7802], ["Cu", "4i", 0.3912, 0, 0.7238], ["Cl", "4i", 0.0073, 0, 0.3589], ["Cl", "4i", 0.164, 0, 0.9957], ["Cl", "4i", 0.3415, 0, 0.5086], ["Cl", "4i", 0.4931, 0, 0.1717], ["Cl", "8j", 0.1598, 0.2516, 0.7459], ["Cl", "8j", 0.1635, 0.2473, 0.247]], "relaxed_in": "r²SCAN+rVV10", "starting_structure": "a calculated one from the Alexandria database"}, "values": {"band_gap_eV": 1.03, "gap_type": "direct", "least_direct_gap_eV": 1.03, "sizes_of_the_largest_moments_within_atomic_spheres_μB": {"Cu": 0.67, "Cl": 0.1}}, "ground_state": {"method": "r²SCAN+rVV10", "program": "dft", "energy_above_hull_meV_per_atom": 39, "band_gap_eV": 0.13, "magnetic_order": "antiferromagnetic"}, "notes_on_the_results": {"notes": ["The remaining notes are on the crystal's structure and ground state.", "The crystal's relaxation began in space group P-3m1 with 14 atoms in the primitive cell, and didn't keep that symmetry.", "Against the structure on which the magnetic orders were first compared, the lowest one's relaxation strains the crystal by up to 1.1% and shifts atoms by up to 0.22 Å."]}, "run_times": {"this_property": ["HSE06 single point with band energies, 2 runs (56 atoms, 5 k-points, spin-polarised): 4.1 min (bands at 5 k-points) and 5.7 min (bands at 3 k-points) on 32 vCPUs (Intel Xeon)."]}}